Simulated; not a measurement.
{"formula": "Y2Pt3Al", "space_group": "P6_3/mmc", "property": "relaxed structure and formation energy", "method": {"name": "r²SCAN", "program": "our DFT code", "known_error": "On alloys and other crystals with few anions or none in our tests, it missed measured formation enthalpies by 0.05 eV per atom and volumes by 1.5% on average. Its competing phases and elements may have used any of our builds. Put on one zero, their energies agreed within 0.13 meV per atom in nine of ten, but about one magnetic run in fifty ended in another state."}, "notes": ["A learned potential took the relaxation's first steps, and DFT finished it. No distortion of lower symmetry was looked for, except any that an order of spins or orbitals brings, so the crystal may be unstable against one.", "The values with spin–orbit coupling rest on a further run, with no atom moved. All the others leave it out. In our tests on six compounds, our DFT code and VASP differed by 0.01 eV per atom on average in the coupling's effect on the formation energy.", "The hull is built from a list of measured and predicted phases of these elements, in the same method. Most of those were relaxed by a learned potential and then loosely by DFT, which in a few left the potential's cell as it was.", "In our tests the cohesive energies of 22 transition metals missed by 0.4 eV per atom on average, and a compound carries its elements' errors in proportion.", "The states at the Fermi level are averaged over about 0.1 eV.", "The formation energy is relative to hcp Y (ferromagnetic in r²SCAN, unlike the real metal; the moments lower that metal by about 40 meV per Y atom), fcc Pt and fcc Al.", "Our list of phases has no other structure of this formula, so none was compared."], "structure": {"cell": {"a": 5.549, "c": 8.299}, "sites": [["Y", "4f", "1/3", "2/3", 0.0602], ["Pt", "6h", 0.832, 0.664, 0.25], ["Al", "2a", 0, 0, 0]], "relaxed_in": "r²SCAN", "before_relaxation": {"source": "a calculated one from the Alexandria database", "space_group": "P6_3/mmc", "cell": {"a": 5.581, "c": 8.37}, "sites": [["Y", "4f", "1/3", "2/3", 0.0572], ["Pt", "6h", 0.8321, 0.6642, 0.25], ["Al", "2a", 0, 0, 0]]}}, "values": {"formation_energy_eV_per_atom": -1.255, "energy_above_hull_meV_per_atom": 49, "cohesive_energy_eV_per_atom": 6.07, "band_gap_eV": 0.0, "states_at_fermi_level_per_eV_per_atom": 0.45, "unenhanced_sommerfeld_coefficient_mJ_per_K2_per_mol_of_atoms": 1.07, "density_g_per_cm3": 11.85, "volume_Å3_per_atom": 18.45, "magnetic_order": "none", "formation_energy_with_spin_orbit_eV_per_atom": -1.24, "band_gap_with_spin_orbit_eV": 0.0, "states_at_fermi_level_with_spin_orbit_per_eV_per_atom": 0.46, "dimensions_of_bonding": 3, "is_polar": false, "nearest_neighbours_Å": {"Pt–Al": 2.63, "Y–Pt": 3.03}, "neighbours": {"Y": "9 Pt (3 at 3.03 and 6 at 3.19 Å), 4 Y (1 at 3.15 and 3 at 3.36 Å) and 3 Al at 3.24 Å", "Pt": "2 Al at 2.63 Å, 4 Pt (2 at 2.75 and 2 at 2.80 Å) and 6 Y (2 at 3.03 and 4 at 3.19 Å) [icosahedron]", "Al": "6 Pt at 2.63 Å and 6 Y at 3.24 Å [icosahedron]"}, "lowest_mixture_of_other_formulas": [{"formula": "YPt", "space_group": "Pnma", "share_of_atoms": 0.5, "formation_energy_eV_per_atom": -1.351, "structure_is_from": "the Materials Project"}, {"formula": "YPt3Al2", "space_group": "P6_3/mmc", "share_of_atoms": 0.5, "formation_energy_eV_per_atom": -1.257, "structure_is_from": "OQMD"}], "energy_above_that_mixture_meV_per_atom": 49}, "notes_on_the_results": {"notes": ["No lower state came from starting with parallel or opposed spins."]}, "run_times": {"relaxation_and_ground_state": ["The learned potential PET-MAD, first guess at the structure, which DFT may not use (12 atoms): 10 s on 4 vCPUs (Intel Xeon).", "Our DFT code, r²SCAN single point, 10 runs (12 atoms): from 5 s (48 k-points, spin-polarised) to 26 s (245 k-points, spin-polarised, light settings) on 4 vCPUs, summing to 2.3 min.", "Our DFT code, r²SCAN single point, 2 runs (24 atoms, 120 k-points, spin-polarised, light settings): 33 to 39 s each on 16 vCPUs (Intel Xeon).", "Our DFT code, r²SCAN relaxation (12 atoms, 245 k-points, 4 steps): 13 s on 16 vCPUs (Intel Xeon).", "Our DFT code, r²SCAN single point with band energies (12 atoms, 245 k-points, bands at 95 k-points): 10 s on 16 vCPUs (Intel Xeon).", "Our DFT code, r²SCAN single point with density of states (12 atoms, 108 k-points, 864-point k-mesh for the density of states): 30 s on 4 vCPUs (Intel Xeon).", "Our DFT code, r²SCAN+SOC single point with density of states (12 atoms, 108 k-points, 864-point k-mesh for the density of states): 13 s on 16 vCPUs (AMD EPYC).", "Together these used 41 vCPU-minutes."]}}